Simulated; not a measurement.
{"formula": "Bi3GaS6", "space_group": "Cmc2_1", "property": "piezoelectric response", "method": {"name": "r²SCAN+rVV10, from the Berry phases and stresses of strained cells, the Born charges and the vibrations at Γ, at 0 K, with the response to a field in r²SCAN", "program": "dft", "known_error": "In our tests of r²SCAN on three crystals like wurtzite, d₃₃ was 2 to 20% from the measured one, and a soft crystal's coefficients, or those whose electrons' and atoms' parts largely cancel, can be much further off."}, "notes": ["The coefficients are the independent ones of one domain, in Voigt's notation, with x along a and y in the plane of a and b. e is for a held strain, and d for a free crystal. Both change sign in the inverted crystal.", "The values leave out spin–orbit coupling.", "The remaining notes are on the crystal's structure and ground state.", "Without spin–orbit coupling, the gap in r²SCAN+rVV10 of a compound of Pb, Bi or Po can be far wider than the real one, as it is in PbTe and Bi₂Te₃.", "With spin–orbit coupling a gap in r²SCAN+rVV10 is usually too narrow, so it needn't be nearer the real one than the gap without."], "values": {"largest_longitudinal_e_C_per_m2": 1.43, "largest_longitudinal_d_pC_per_N": 33.6, "largest_shear_d_pC_per_N": 78.9, "size_of_hydrostatic_d_pC_per_N": 13.0, "largest_longitudinal_g_mV_m_per_N": 57.8, "largest_thickness_coupling_k2_percent": 3.3, "largest_shear_thickness_coupling_k2_percent": 13.1, "largest_clamped_film_e31f_C_per_m2": 2.05, "largest_harvesting_figure_GPa": 6.3, "e_C_per_m2": {"e15": -1.43, "e24": -0.86, "e31": -1.1, "e32": -1.14, "e33": 0.55}, "d_pC_per_N": {"d15": -78.9, "d24": -46.0, "d31": -18.4, "d32": -17.7, "d33": 23.2}, "elastic_constants_GPa": {"C11": 99.1, "C12": 32.9, "C13": 56.4, "C22": 88.5, "C23": 44.6, "C33": 103, "C44": 18.7, "C55": 18.2, "C66": 15.3}}, "structure": {"cell": {"a": 10.984, "b": 13.597, "c": 6.538}, "sites": [["Bi", "4a", 0, 0.1019, 0], ["Bi", "8b", 0.1861, 0.3959, 0.0706], ["Ga", "4a", 0, 0.3022, 0.6146], ["S", "4a", 0, 0.2798, 0.2744], ["S", "4a", 0, 0.4553, 0.7572], ["S", "8b", 0.1608, 0.028, 0.2877], ["S", "8b", 0.1639, 0.2353, 0.7826]], "relaxed_in": "r²SCAN+rVV10", "starting_structure": "a calculated one from the Alexandria database"}, "ground_state": {"method": "r²SCAN+rVV10", "program": "dft", "energy_above_hull_meV_per_atom": 34, "magnetic_order": "none"}, "notes_on_the_results": {"notes": ["The longitudinal e is largest in size along (x, y, z) = (0.84, 0.00, 0.54), at −1.43 C/m². Of that, −0.19 comes from the electrons with the atoms held, and −1.24 from the atoms' shifts, to which the vibration at 66 cm⁻¹ (44% S, 31% Bi and 25% Ga, by kinetic energy) gives −0.73.", "A plate's most nearly longitudinal thickness vibration has a coupling k² of up to 3.3%, with the plate's normal along (x, y, z) = (0.81, 0.00, 0.58). Along it, the static permittivity with the cell held is 69.3, and the stiffness against stretching is 97 GPa. A shear thickness vibration's k² is up to 13.1%, with the normal along a. Its motion is along (x, y, z) = (0.00, 0.00, 1.00), with an e of 1.43 C/m² in size and a stiffness at zero field of 18.2 GPa. The static permittivity along that normal is 84.5.", "In a film that its substrate holds in the plane, the transverse coefficient e₃₁,f, which is the charge on its faces for a stretch in the plane, is up to 2.05 C/m² in size, with the film's normal along (x, y, z) = (0.87, 0.00, 0.49). With that normal, e₃₁,f is +2.05 C/m² for a stretch along (x, y, z) = (−0.49, 0.00, 0.87), against +0.04 for one across that. Of the +2.05, +0.40 comes from the electrons with the atoms held, and +1.65 from the atoms' shifts, to which the vibration at 66 cm⁻¹ (44% S, 31% Bi and 25% Ga, by kinetic energy) gives +1.21. The harvesting figure e₃₁,f²/ε is up to 6.3 GPa, with the normal along (x, y, z) = (0.85, 0.00, 0.53), where e₃₁,f is 2.04 C/m² in size and the film's relative permittivity is 74.5.", "In size, the largest longitudinal d is 33.6 pC/N, along (x, y, z) = (0.85, 0.00, 0.52). The largest voltage coefficient g of a plate with electrodes on its faces, which is d over the free crystal's permittivity, both along its normal, is 57.8 mV m/N, along c. The largest shear coefficient of any cut is 78.9 pC/N in size, with the field along a, and the shear in a plane that contains the field. The hydrostatic coefficient, which is the polarisation that an equal pressure on all sides gives, is 13.0 pC/N in size. For a field along the polar axis, in whichever sense gives the larger result, the least of the three principal strain coefficients is −18.4 pC/N."]}, "run_times": {"this_property": ["r²SCAN+rVV10 finite-difference Γ-point phonons with their ground state (20 atoms, 36 k-points): 6.3 min on 16 vCPUs (Intel Xeon).", "r²SCAN DFPT permittivity and Born charges with their ground state (20 atoms, 36 k-points, further k-points of its own for the field's response): 52 s on 16 vCPUs (AMD EPYC).", "r²SCAN+rVV10 single point with Berry-phase polarisation, 7 runs (20 atoms, 80 k-points): 8 to 63 s each on 16 vCPUs, summing to 3.1 min.", "Together these used 2.8 vCPU-hours."]}}